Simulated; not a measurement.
{"formula": "MnAl2O4", "space_group": "Fd-3m", "property": "orbital make-up of the electronic states", "method": {"name": "r²SCAN+U (U = 1.7 eV on Mn), with Löwdin's projections of the states", "program": "our DFT code", "known_error": "In our tests on eleven compounds of Cr to Ni, VASP's U, which acts on other orbitals than our DFT code's, gave the d states 1 to 9 points more of the valence edge, in one made the lowest empty state another band's, and moved the d states' centre up by up to 0.4 eV and the anion's p down by up to 0.6 in the five where those were compared, while another choice of orbitals often changes a share by 10 to 60% of itself."}, "notes": ["Our DFT code projects the states on free atoms' orbitals, made orthogonal by Löwdin's method, and our own script averages over energy, so counts and shares are approximate.", "A shell's centre is the mean energy of the middle 80% of its filled states, over all its element's atoms, and its marks are the means around their 10% and 90% points. Its count includes its share of the bonds, so a formally empty shell has one too.", "What a shell has below the lowest energy that is counted, as in the 2s bands of N, O and F, is left out, so its count can be short.", "Energies are from the valence-band top, and states are counted down to −12 eV. A shell may have gaps between its marks, so its centre is a mean and needn't be a level. Weight in a distant band can pull a mark far out, and the centre too.", "The U lowers the filled states of the shell that it acts on and raises the empty ones, so these figures depend on its size.", "The shares of the highest filled and the lowest empty state are means over any states that are degenerate with them. Those within 0.3 eV can differ, since a flatter band nearby can outweigh that state.", "The remaining notes are on the crystal's structure and ground state.", "In our tests on oxides of divalent Mn or Ni, the gap in r²SCAN with a U was mostly too narrow, by up to 1.8 eV.", "r²SCAN+U can choose the wrong magnetic order, or give one to a crystal that really has none."], "caution": "Some of these results are doubtful; see the notes after them.", "values": {"filled_shells": {"Mn 3d": {"electrons_per_atom": 5.2, "centre_eV": -1.96, "lower_mark_eV": -4.9, "upper_mark_eV": -0.2}, "Al 3p": {"electrons_per_atom": 0.7, "centre_eV": -4.91, "lower_mark_eV": -6.4, "upper_mark_eV": -2.8}, "O 2p": {"electrons_per_atom": 5.2, "centre_eV": -3.95, "lower_mark_eV": -6.5, "upper_mark_eV": -1.8}}, "shares_within_0.3_eV_of_the_valence_band_top_percent": {"Mn 3d": 51, "O 2p": 45, "the rest": 3}, "shares_within_0.3_eV_of_the_conduction_band_bottom_percent": {"O 2p": 4, "Al 3p": 3, "the rest": 93}, "shares_of_the_highest_filled_state_percent": {"O 2p": 48, "Mn 3d": 48, "the rest": 4}, "shares_of_the_lowest_empty_state_percent": {"O 2p": 1, "the rest": 99}}, "structure": {"origin_choice": 2, "cell": {"a": 8.209}, "sites": [["Mn", "8a", 0.125, 0.125, 0.125], ["Al", "16d", 0.5, 0.5, 0.5], ["O", "32e", 0.2665, 0.2665, 0.2665]], "relaxed_in": "r²SCAN+U (U = 1.7 eV on Mn)", "starting_structure": "a calculated one from the Materials Project"}, "ground_state": {"method": "r²SCAN+U", "program": "our DFT code", "energy_above_hull_meV_per_atom": 0, "magnetic_order": "antiferromagnetic"}, "notes_on_the_results": {"notes": ["The rest of the states lies in shells that aren't named, such as most elements' outer s, or in no orbital, as between the atoms. At the conduction-band bottom it is so large that the named shells are a poor description. Most metals' empty p shells aren't projected on, so their neighbours' counts and shares take in part of that weight."]}, "run_times": {"this_property": ["Our DFT code, r²SCAN+U single point with density of states (14 atoms, 6×6×6 k-mesh, 12×12×12 k-mesh for the density of states, spin-polarised): 29 s on 16 vCPUs (AMD EPYC)."]}}